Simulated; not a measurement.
{"formula": "TaVPt14", "space_group": "P4/mmm", "property": "Bader charges", "method": {"name": "r²SCAN, with Bader's analysis of the density", "program": "our DFT code", "known_error": "In our tests on over 100 crystals, our DFT code's and VASP's mean charges of an element differed by 0.01 e in the median, and by about 0.3 e at most, in perchlorates, where our DFT code's match a calculation with all the electrons."}, "notes": ["Sites are numbered by element in the order of the structure's list, and are given only where an element's atoms differ by 0.05 e or more.", "A Bader charge is not an oxidation state: in a salt it's usually smaller, and in an alloy it also counts how the atoms share the space.", "Our own script averages the atoms' charges, and gives any maximum of the density on a bond between two like atoms of a non-metal or metalloid to those atoms.", "Electrons between the atoms, as in an electride, count as an atom's unless the density has a maximum there.", "The values leave out spin–orbit coupling.", "The remaining notes are on the crystal's structure and ground state.", "r²SCAN can give a metal moments that are too large, or that the real one lacks, and can choose the wrong order."], "values": {"mean_charges_e": {"Ta": 1.89, "V": 1.45, "Pt": -0.24}, "charges_of_unlike_sites_e": {"Pt1": -0.08, "Pt2": -0.12, "Pt3": -0.06, "Pt4": -0.41, "Pt5": -0.28}, "mean_basin_volumes_Å3": {"Ta": 11.2, "V": 9.0, "Pt": 16.0}}, "structure": {"cell": {"a": 5.545, "c": 7.929}, "sites": [["Ta", "1a", 0, 0, 0], ["V", "1c", 0.5, 0.5, 0], ["Pt", "1b", 0, 0, 0.5], ["Pt", "1d", 0.5, 0.5, 0.5], ["Pt", "2e", 0, 0.5, 0.5], ["Pt", "2f", 0, 0.5, 0], ["Pt", "8r", 0.2512, 0.2512, 0.241]], "relaxed_in": "r²SCAN", "starting_structure": "a calculated one from the Alexandria database"}, "ground_state": {"method": "r²SCAN", "program": "our DFT code", "energy_above_hull_meV_per_atom": 35, "magnetic_order": "antiferromagnetic"}, "run_times": {"this_property": ["Our DFT code, r²SCAN single point with Bader charges (32 atoms, 432 k-points, spin-polarised): 11 min on 16 vCPUs (Intel Xeon)."]}}